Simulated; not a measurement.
{"formula": "RbNiNpSe3", "space_group": "P2_1/m", "property": "altermagnetism and spin splitting", "method": {"name": "r²SCAN+rVV10", "program": "dft", "known_error": "Its classing of a given order agreed with a second analysis for all 137 antiferromagnets in our tests, so it is as sure as the calculated order and structure."}, "notes": ["These values belong to the calculated collinear order, which may well not be the real one, and another order would have others.", "In the calculated order, spins are parallel out to 2.76 Å, and opposed in all of the Ni–Np pairs at 3.43 Å and in none of the Ni–Ni pairs at 4.09 Å. The real crystal's pattern can be another.", "The values leave out spin–orbit coupling.", "The remaining notes are on the crystal's structure and ground state.", "A partly filled 5f shell has several states in r²SCAN, and a calculation can end in one that is up to 0.1 eV per atom above the lowest, with another gap and another ranking of the magnetic orders.", "The moments on neptunium are the spins alone, without the orbital moment, which opposes the spin and is usually as large or larger. The real moments on neptunium, and their order, may be quite different, or they may vanish.", "r²SCAN puts the filled 5f levels of neptunium too high and the empty ones too low, which can close a gap.", "Without a U, r²SCAN+rVV10 can turn an insulating sulfide or selenide with moments into a metal, as r²SCAN did GaV₄S₈ in our tests, though most such metals had no gap in HSE06 either.", "r²SCAN+rVV10 can give a metal moments that are too large, or that the real one lacks, and can choose the wrong order."], "caution": "The crystal's structure or ground state is in some doubt; see the notes after the results.", "structure": {"cell": {"a": 9.378, "b": 4.092, "c": 9.511, "beta": 108.59}, "sites": [["Rb", "2e", 0.1982, 0.25, 0.2371], ["Ni", "2e", 0.0785, 0.25, 0.5883], ["Np", "2e", 0.6751, 0.25, 0.1578], ["Se", "2e", 0.1171, 0.25, 0.8519], ["Se", "2e", 0.5401, 0.25, 0.8364], ["Se", "2e", 0.8135, 0.25, 0.471]], "relaxed_in": "r²SCAN+rVV10", "starting_structure": "a calculated one from the Alexandria database"}, "values": {"is_altermagnet": false, "largest_spin_moment_within_a_sphere_μB": 3.41}, "ground_state": {"method": "r²SCAN+rVV10", "program": "dft", "energy_above_hull_meV_per_atom": 30, "magnetic_order": "antiferromagnetic", "kind_of_order_is_decided_in_this_method": false}, "notes_on_the_results": {"notes": ["It isn't an altermagnet, since a translation takes one spin's atoms to the other's, which makes the two spins' bands the same at every k-point. None of the orders that were searched is one.", "The remaining notes are on the crystal's structure and ground state.", "The magnetic order is undecided, since the lowest states are too close to rank with confidence."]}}